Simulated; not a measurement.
{"formula": "BaNd2O4", "space_group": "Pnma", "property": "phonon spectrum", "method": {"name": "harmonic phonons by finite displacements in r²SCAN", "program": "Our DFT code for the forces and phonopy 4.13 for the interpolation, with our own scripts for the force constants and sums", "known_error": "In our tests of r²SCAN on insulators without moments, the highest optical frequency at Γ, without any longitudinal shift, was typically 1.3% from the measured one (91 crystals) and the entropy at 298 K 1.2% (62), with nine in ten within about 6 and 4%, but one soft polar mode was 30% too low."}, "notes": ["The force constants are from frozen waves at 8 distinct wavevectors, on a superlattice that is at least 7 Å across.", "The LO–TO splitting is from Born charges and ε∞ found by perturbation theory in our DFT code with r²SCAN.", "The optical frequencies at Γ are without the shift of the longitudinal modes.", "On a superlattice under 10 Å across the displacements may be off by 5% or more, since it has few of the long waves on which they rest.", "The sums over the modes are given whether or not the crystal survives to each temperature, and leave out anharmonicity and thermal expansion.", "The sums also lack the part of the 4f electrons that are held in the core.", "An instability between the calculated wavevectors could be missed, as could a weak one to a uniform strain.", "The Debye temperature is that of a Debye spectrum with the same mean frequency, and can lie far from the usual one, which rests on the sound waves.", "The dispersion's lines are in the reciprocal axes of the conventional cell, and run from Γ up to the wave that doubles the primitive cell. A point with * is interpolated, which is least sure for the lowest branches, and can make a real mode imaginary. At ζ = 0 the longitudinal modes have their shift for that direction. On a superlattice under 10 Å across, a low mode with * can be off by half or more, as one was in our test of HfVGe.", "Wavevectors q are in the reciprocal axes of the conventional cell.", "Our tests of these vibrations against measurement had no crystal with a partly filled 4f shell in the core.", "The remaining notes are on the crystal's structure and ground state.", "Nd is calculated as trivalent, with its 4f electrons held in the core, so their moment and levels are left out. Its PAW file is pslibrary's, regenerated with an added f projector that was set by agreement with VASP.", "The gap in r²SCAN is usually too narrow, but the 4f levels that are left out, above all Pr's and Tb's, can really lie inside a wide gap, and make the real one narrower still."], "caution": "The crystal's structure or ground state is in some doubt; see the notes after the results.", "structure": {"cell": {"a": 10.631, "b": 3.617, "c": 12.523}, "sites": [["Ba", "4c", 0.2495, 0.25, 0.1473], ["Nd", "4c", 0.075, 0.25, 0.8874], ["Nd", "4c", 0.0811, 0.25, 0.389], ["O", "4c", 0.0705, 0.25, 0.5771], ["O", "4c", 0.2873, 0.25, 0.8284], ["O", "4c", 0.376, 0.25, 0.5179], ["O", "4c", 0.4869, 0.25, 0.2828]], "relaxed_in": "r²SCAN", "starting_structure": "a calculated one from the Materials Project"}, "values": {"has_imaginary_modes": false, "highest_frequency_cm-1": 569, "optical_frequencies_at_gamma_cm-1": [47, 51, 59, 59, 60, 60, 65, 66, 71, 75, 77, 81, 82, 82, 85, 93, 94, 97, 99, 100, 113, 117, 120, 127, 133, 140, 151, 153, 158, 160, 160, 174, 175, 175, 187, 195, 208, 218, 229, 230, 238, 240, 245, 245, 248, 251, 253, 262, 269, 269, 273, 289, 304, 310, 313, 316, 327, 331, 336, 338, 338, 361, 366, 384, 385, 385, 385, 386, 391, 395, 428, 428, 438, 438, 501, 506, 513, 545, 552, 557, 561], "highest_longitudinal_frequency_at_gamma_cm-1": 569, "frequencies_at_zone_boundary_cm-1": {"q = (0, 0, 1/2)": [34, 34, 34, 34, 54, 54, 64, 64, 64, 64, 73, 73, 76, 76, 77, 77, 82, 82, 83, 83, 97, 97, 106, 106, 117, 117, 132, 132, 147, 147, 162, 162, 164, 164, 172, 172, 178, 178, 207, 207, 225, 225, 236, 236, 239, 239, 247, 247, 259, 259, 272, 272, 275, 275, 306, 306, 314, 314, 327, 327, 337, 337, 338, 338, 378, 378, 385, 385, 386, 386, 392, 392, 430, 430, 436, 436, 498, 498, 516, 516, 551, 551, 565, 565], "q = (1/2, 0, 0)": [38, 38, 39, 39, 51, 51, 60, 60, 66, 66, 68, 68, 74, 74, 82, 82, 85, 85, 92, 92, 97, 97, 109, 109, 116, 116, 130, 130, 146, 146, 153, 153, 162, 162, 176, 176, 182, 182, 195, 195, 222, 222, 239, 239, 244, 244, 254, 254, 263, 263, 269, 269, 289, 289, 297, 297, 314, 314, 334, 334, 337, 337, 349, 349, 364, 364, 384, 384, 385, 385, 386, 386, 425, 425, 436, 436, 503, 503, 517, 517, 549, 549, 559, 559], "q = (1/2, 0, 1/2)": [46, 46, 47, 47, 50, 50, 54, 54, 61, 61, 69, 69, 79, 79, 88, 88, 92, 92, 94, 94, 96, 96, 104, 104, 110, 110, 112, 112, 151, 151, 155, 155, 161, 161, 180, 180, 189, 189, 195, 195, 226, 226, 232, 232, 245, 245, 254, 254, 267, 267, 268, 268, 287, 287, 289, 289, 314, 314, 337, 337, 339, 339, 350, 350, 369, 369, 382, 382, 385, 385, 386, 386, 426, 426, 437, 437, 502, 502, 516, 516, 552, 552, 559, 559], "q = (0, 1/2, 0)": [70, 70, 74, 74, 76, 76, 77, 77, 101, 101, 102, 102, 111, 111, 116, 116, 116, 116, 121, 121, 137, 137, 137, 137, 145, 145, 145, 145, 159, 159, 178, 178, 189, 189, 196, 196, 204, 204, 208, 208, 225, 225, 237, 237, 253, 253, 254, 254, 281, 281, 287, 287, 292, 292, 305, 305, 314, 314, 328, 328, 338, 338, 351, 351, 352, 352, 373, 373, 377, 377, 389, 389, 401, 401, 408, 408, 492, 492, 495, 495, 503, 503, 508, 508], "q = (1/2, 1/2, 0)": [70, 70, 70, 70, 78, 78, 78, 78, 99, 99, 99, 99, 112, 112, 112, 112, 126, 126, 126, 126, 137, 137, 137, 137, 141, 141, 141, 141, 168, 168, 168, 168, 194, 194, 194, 194, 207, 207, 207, 207, 228, 228, 228, 228, 266, 266, 266, 266, 275, 275, 275, 275, 292, 292, 292, 292, 329, 329, 329, 329, 348, 348, 348, 348, 354, 354, 354, 354, 391, 391, 391, 391, 399, 399, 399, 399, 494, 494, 494, 494, 506, 506, 506, 506], "q = (1/2, 1/2, 1/2)": [70, 70, 70, 70, 76, 76, 76, 76, 104, 104, 104, 104, 112, 112, 112, 112, 122, 122, 122, 122, 133, 133, 133, 133, 144, 144, 144, 144, 168, 168, 168, 168, 194, 194, 194, 194, 207, 207, 207, 207, 228, 228, 228, 228, 264, 264, 264, 264, 279, 279, 279, 279, 292, 292, 292, 292, 327, 327, 327, 327, 344, 344, 344, 344, 360, 360, 360, 360, 393, 393, 393, 393, 397, 397, 397, 397, 492, 492, 492, 492, 507, 507, 507, 507], "q = (0, 1/2, 1/2)": [70, 70, 71, 71, 76, 76, 77, 77, 104, 104, 105, 105, 111, 111, 111, 111, 117, 117, 124, 124, 135, 135, 135, 135, 139, 139, 151, 151, 158, 158, 179, 179, 188, 188, 195, 195, 205, 205, 207, 207, 225, 225, 238, 238, 250, 250, 258, 258, 279, 279, 285, 285, 297, 297, 306, 306, 317, 317, 326, 326, 341, 341, 344, 344, 362, 362, 369, 369, 378, 378, 386, 386, 401, 401, 408, 408, 490, 490, 496, 496, 499, 499, 512, 512]}, "dispersion_cm-1": {"(ζ, 0, 0)": {"ζ = 0": [0, 0, 0, 47, 51, 59, 59, 60, 65, 66, 66, 71, 75, 77, 81, 82, 82, 85, 93, 94, 97, 99, 100, 117, 118, 120, 133, 139, 140, 151, 153, 158, 160, 162, 174, 175, 175, 187, 197, 208, 218, 229, 234, 238, 240, 245, 248, 251, 253, 262, 269, 269, 273, 289, 304, 310, 313, 316, 327, 331, 336, 338, 338, 359, 361, 366, 384, 385, 385, 385, 386, 391, 426, 428, 438, 438, 499, 506, 513, 520, 547, 552, 557, 561], "ζ = 1/4*": [20, 20, 35, 48, 52, 53, 56, 59, 64, 65, 67, 72, 74, 74, 83, 84, 85, 89, 89, 94, 99, 100, 101, 104, 122, 126, 128, 129, 144, 151, 155, 158, 158, 161, 170, 177, 179, 189, 190, 204, 219, 226, 238, 238, 241, 242, 253, 253, 257, 264, 267, 272, 276, 289, 300, 305, 313, 316, 328, 336, 338, 338, 344, 347, 359, 372, 384, 385, 385, 386, 386, 387, 425, 427, 437, 437, 501, 505, 514, 519, 548, 551, 558, 560], "ζ = 1/2": [38, 38, 39, 39, 51, 51, 60, 60, 66, 66, 68, 68, 74, 74, 82, 82, 85, 85, 92, 92, 97, 97, 109, 109, 116, 116, 130, 130, 146, 146, 153, 153, 162, 162, 176, 176, 182, 182, 195, 195, 222, 222, 239, 239, 244, 244, 254, 254, 263, 263, 269, 269, 289, 289, 297, 297, 314, 314, 334, 334, 337, 337, 349, 349, 364, 364, 384, 384, 385, 385, 386, 386, 425, 425, 436, 436, 503, 503, 517, 517, 549, 549, 559, 559]}, "(0, ζ, 0)": {"ζ = 0": [0, 0, 0, 47, 51, 59, 59, 61, 61, 65, 66, 71, 75, 77, 81, 82, 82, 85, 93, 94, 97, 99, 100, 113, 117, 120, 127, 133, 140, 151, 153, 158, 160, 160, 174, 175, 175, 187, 195, 208, 229, 230, 238, 240, 245, 245, 248, 251, 253, 262, 269, 269, 273, 289, 304, 310, 313, 315, 327, 331, 336, 338, 338, 361, 366, 369, 384, 385, 385, 386, 391, 395, 428, 428, 438, 438, 501, 506, 513, 525, 545, 552, 557, 561], "ζ = 1/4*": [53, 53, 66, 67, 74, 76, 79, 83, 84, 85, 92, 93, 98, 105, 106, 109, 109, 115, 116, 121, 123, 126, 135, 135, 139, 144, 150, 151, 151, 155, 160, 161, 161, 164, 175, 177, 179, 182, 190, 192, 232, 237, 242, 245, 245, 250, 271, 273, 292, 294, 298, 302, 306, 307, 308, 309, 317, 320, 327, 328, 332, 337, 347, 352, 360, 368, 370, 381, 382, 386, 391, 397, 399, 404, 417, 417, 480, 492, 492, 509, 515, 515, 517, 520], "ζ = 1/2": [70, 70, 74, 74, 76, 76, 77, 77, 101, 101, 102, 102, 111, 111, 116, 116, 116, 116, 121, 121, 137, 137, 137, 137, 145, 145, 145, 145, 159, 159, 178, 178, 189, 189, 196, 196, 204, 204, 208, 208, 225, 225, 237, 237, 253, 253, 254, 254, 281, 281, 287, 287, 292, 292, 305, 305, 314, 314, 328, 328, 338, 338, 351, 351, 352, 352, 373, 373, 377, 377, 389, 389, 401, 401, 408, 408, 492, 492, 495, 495, 503, 503, 508, 508]}, "(0, 0, ζ)": {"ζ = 0": [0, 0, 0, 47, 51, 59, 59, 60, 61, 66, 66, 71, 75, 77, 81, 82, 82, 85, 93, 94, 97, 99, 100, 113, 120, 124, 127, 138, 140, 151, 153, 158, 160, 160, 174, 175, 175, 187, 195, 208, 218, 229, 230, 238, 245, 245, 247, 251, 253, 262, 269, 269, 273, 289, 304, 310, 313, 316, 326, 331, 333, 336, 338, 338, 366, 384, 385, 385, 385, 386, 391, 395, 427, 428, 438, 438, 496, 501, 513, 517, 545, 557, 561, 569], "ζ = 1/4*": [17, 18, 33, 44, 50, 52, 56, 62, 65, 66, 69, 74, 75, 78, 78, 80, 83, 85, 87, 95, 99, 100, 101, 103, 115, 127, 131, 131, 143, 149, 157, 160, 162, 162, 171, 174, 176, 183, 200, 208, 220, 230, 232, 234, 242, 246, 246, 249, 256, 261, 270, 271, 273, 284, 299, 313, 316, 318, 320, 329, 336, 338, 338, 338, 371, 383, 385, 385, 385, 386, 391, 394, 428, 429, 437, 437, 497, 500, 514, 517, 546, 555, 562, 568], "ζ = 1/2": [34, 34, 34, 34, 54, 54, 64, 64, 64, 64, 73, 73, 76, 76, 77, 77, 82, 82, 83, 83, 97, 97, 106, 106, 117, 117, 132, 132, 147, 147, 162, 162, 164, 164, 172, 172, 178, 178, 207, 207, 225, 225, 236, 236, 239, 239, 247, 247, 259, 259, 272, 272, 275, 275, 306, 306, 314, 314, 327, 327, 337, 337, 338, 338, 378, 378, 385, 385, 386, 386, 392, 392, 430, 430, 436, 436, 498, 498, 516, 516, 551, 551, 565, 565]}}, "density_of_states": {"bin_width_cm-1": 40, "percent_of_modes": [1, 10, 14, 12, 9, 4, 8, 9, 9, 10, 4, 0, 7, 2, 0]}, "mean_frequency_cm-1": 245, "mean_frequency_by_element_cm-1": {"Ba": 102, "Nd": 140, "O": 333}, "debye_temperature_of_the_mean_frequency_K": 470, "widest_gap_cm-1": 40, "branch_groups": [{"branches": 40, "range_cm-1": [0, 208], "kinetic_energy_percent": {"Nd": 55, "Ba": 30, "O": 15}}, {"branches": 36, "range_cm-1": [218, 438], "kinetic_energy_percent": {"O": 95}}, {"branches": 8, "range_cm-1": [478, 569], "kinetic_energy_percent": {"O": 97}}], "zero_point_energy_meV_per_atom": 45.6, "vibrational_free_energy_meV_per_atom": {"50 K": 45, "100 K": 42, "200 K": 28, "298 K": 4, "600 K": -108, "1000 K": -316}, "vibrational_entropy_J_per_K_mol_atoms": {"50 K": 2.6, "100 K": 8.4, "200 K": 19.0, "298 K": 27.2, "600 K": 43.3, "1000 K": 55.8}, "isochoric_heat_capacity_J_per_K_mol_atoms": {"50 K": 5.3, "100 K": 11.7, "200 K": 18.9, "298 K": 21.7, "600 K": 24.0, "1000 K": 24.6}, "isochoric_specific_heat_at_298_K_J_per_g_K": 0.31, "mean_on_site_force_constant_N_per_m": {"Ba": 100, "Nd": 210, "O": 116}, "rms_displacement_along_one_axis_at_298_K_Å": {"Ba": 0.088, "Nd": 0.071, "O": 0.092}, "rms_displacement_along_one_axis_at_0_K_Å": {"Ba": 0.037, "Nd": 0.032, "O": 0.061}, "rms_displacement_by_axis_at_298_K_Å": {"Ba": {"a": 0.087, "b": 0.088, "c": 0.09}, "Nd": {"a": 0.076, "b": 0.065, "c": 0.073}, "O": {"a": 0.099, "b": 0.083, "c": 0.093}}}, "ground_state": {"method": "r²SCAN", "program": "our DFT code", "energy_above_hull_meV_per_atom": 0, "magnetic_order_without_4f_moments": "none"}, "notes_on_the_results": {"notes": ["The zone's boundary is listed only where a wave doubles the cell. The softest mode there has 59% of its kinetic energy on Nd, 29% on Ba and 12% on O, and moves the atoms mostly along a.", "The remaining notes are on the crystal's structure and ground state.", "Learned potentials relaxed some other structures of this formula and put them higher, and DFT didn't calculate them, so one may still be lower."]}, "run_times": {"this_property": ["Our DFT code, r²SCAN single point (28 atoms, 32 k-points): 46 s on 4 vCPUs (AMD EPYC).", "Our DFT code, r²SCAN single point, 114 runs: from 13 s (28 atoms, 32 k-points) to 75 s (56 atoms, 16 k-points) on 16 vCPUs (AMD EPYC), summing to 64 min.", "Our DFT code, r²SCAN DFPT permittivity and Born charges with their ground state (28 atoms, 24 k-points, 24-point k-mesh for the field's response in a reduced basis): 4.0 min on 16 vCPUs (AMD EPYC).", "phonopy, phonon spectrum and thermal properties from given force constants (28 atoms): 9 s on 4 vCPUs (Intel Xeon).", "phonopy, phonon density of states from given force constants (28 atoms): 2 s on 4 vCPUs (Intel Xeon).", "phonopy, phonon dispersion from given force constants (28 atoms): 2 s on 4 vCPUs (Intel Xeon).", "Together these used 18 vCPU-hours."]}}